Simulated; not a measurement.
{"formula": "Ba3MnNb2O9", "space_group": "P-3m1", "property": "magnetic ordering temperature, exchange couplings and magnons", "method": {"name": "r²SCAN+U (U = 1.7 eV on Mn) fit to collinear orders' energies, with a classical Monte Carlo", "program": "The DFT code and UppASD 6.0.2", "known_error": "On oxides and fluorides with a U it was mostly too low, and came within a quarter of the measured ordering temperature for 7 of 9 in our first test but only 1 of 11 in a second, where it gave 0.1 to 2 times the measured one, and it was far too high for a ferromagnetic iodide."}, "notes": ["These values belong to the calculated collinear order, which may well not be the real one, and another order would have others.", "The couplings are from the energies of collinear orders, with the relaxed crystal held. 6 runs were made, in cells of up to 30 atoms. The k-meshes have 24 to 36 points.", "The model leaves out anisotropy, which can hold a collinear order against a small gain.", "The Curie–Weiss temperature is much rougher than an ordering temperature, and can have the wrong sign where couplings compete.", "A coupling's neighbours are the number of such pairs that an atom of its first site has, on average.", "With the same couplings, quantum spins S would have mean-field and Curie–Weiss temperatures (S + 1)/S times as large as these classical ones.", "With a U the couplings and magnons may still be too strong. Classical spins order too low, which can hide that in the temperature.", "The remaining notes are on the crystal's structure and ground state.", "In our tests on oxides of divalent Mn or Ni, the gap in r²SCAN with a U was mostly too narrow, by up to 1.8 eV.", "r²SCAN+U can choose the wrong magnetic order, or give one to a crystal that really has none."], "caution": "Some of these results are doubtful; see the notes after them.", "values": {"neel_temperature_K": null, "mean_field_temperature_K": null, "curie_weiss_temperature_K": -26, "model_keeps_the_order": false, "magnon_bandwidth_meV": null, "mean_spins_with_what_they_induce_μB": {"Mn": 5.0}, "chief_couplings": [{"pair": "Mn–Mn", "distance_Å": 5.83, "neighbours": 6, "spins": "67% opposed", "J_meV": -0.98}, {"pair": "Mn–Mn", "distance_Å": 7.17, "neighbours": 2, "spins": "opposed", "J_meV": -0.07}, {"pair": "Mn–Mn", "distance_Å": 9.24, "neighbours": 12, "spins": "33% opposed", "J_meV": -0.06}]}, "structure": {"cell": {"a": 5.831, "c": 7.169}, "sites": [["Ba", "1a", 0, 0, 0], ["Ba", "2d", "1/3", "2/3", 0.3338], ["Mn", "1b", 0, 0, 0.5], ["Nb", "2d", "1/3", "2/3", 0.8252], ["O", "3e", 0.5, 0, 0], ["O", "6i", 0.1739, 0.8261, 0.6791]], "relaxed_in": "r²SCAN+U (U = 1.7 eV on Mn)", "starting_structure": "a measured one from the Crystallography Open Database"}, "measured": ["The measured magnetic order is antiferromagnetic, in a 120° pattern, canted out of the plane, at 1.5 K, by neutron diffraction, on a powder (Lee et al., Physical Review B, 2014).", "The measured Néel temperature is 3.4 K, the upper of two close transitions, from susceptibility and heat capacity, on a polycrystal (Lee et al., Physical Review B, 2014).", "A real order can be non-collinear, or repeat over a longer distance than any of the few arrangements that are calculated."], "ground_state": {"method": "r²SCAN+U", "program": "dft", "energy_above_hull_meV_per_atom": 0, "magnetic_order": "antiferromagnetic"}, "notes_on_the_results": {"notes": ["They are fitted to E = −Σ J e·e over pairs of unit vectors, so a positive J favours parallel spins. There are 3 couplings, out to 9.2 Å, which take in those of longer bonds. They have as many terms as there are energies, so nothing tests the fit. One of the orders lies 0.09 meV per spin below the calculated order.", "All of one atom's couplings add up to: Mn +1.87 meV. In such a sum each counts as positive where it favours this order. In the model, parallel spins lie 4.3 meV per spin above this order, with the structure held.", "Cooled in UppASD, the model ends in a spiral or canted state, 0.64 meV per spin below this order. That gain is 40.7% of the cooled state's energy. In that state the Mn–Mn pairs at 5.83 Å that are parallel in this order have a mean cosine of −0.50, and the Mn–Mn pairs at 5.83 Å that are opposed in this order have a mean cosine of −0.50.", "In a classical Monte Carlo (UppASD) the cooled state orders at 5.5 K, against 12 K in mean field. Since that state isn't the collinear order that was calculated, neither of its temperatures is given as a value."]}, "run_times": {"this_property": ["r²SCAN+U single point, 4 runs (30 atoms, 24 k-points, spin-polarised): 16 to 19 s each on 16 vCPUs, summing to 68 s.", "r²SCAN+U single point, 2 runs (30 atoms, 36 k-points, spin-polarised): 17 to 23 s each on 4 vCPUs (AMD EPYC).", "UppASD, classical Heisenberg Monte Carlo temperature scan with the model's ground state (2 spins and 20 couplings per cell, supercells of some thousands of spins): 20 s on 16 vCPUs (Intel Xeon).", "Together these used 26 vCPU-minutes."]}}